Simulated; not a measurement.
{"series": "cyclo[CH(CH2CH3)CH2CH2CH2CH2]*, on the clean faces of conductors", "what_changes": "the face", "about": "These values are gathered from the members' own records, and the series may have further members that aren't given here. A pair of members is compared in the methods that have both. The methods disagree on it if two put it in opposite orders, each by more than any stated margin, and it's otherwise too close to tell if one is within that margin. Signs are counted likewise. A percentage is null where the mean size is within the margin. Agreement between methods doesn't show that they're right.", "quantities": [{"quantity": "the energy of cyclo[CH(CH2CH3)CH2CH2CH2CH2](g) → cyclo[CH(CH2CH3)CH2CH2CH2CH2]*, in eV", "methods_and_checks": ["Plane-wave PAW DFT. rev-vdW-DF2 made the structures and vibrations, from starts that learned potentials proposed, and r²SCAN+rVV10, optB88-vdW and RPBE are single points on those structures. optB88-vdW is close kin to rev-vdW-DF2, so their agreement shows little, and RPBE has no dispersion, so it binds large fragments too weakly. A star marks what is adsorbed. Each fragment is alone in its cell on a clean face, where a film that grows is crowded and rough. Energies are electronic, with no zero-point energy unless they say so. Against 9 binding energies of H, O and small molecules on Ru, Rh and Ir, derived from measurements, the mean absolute error was 0.33 eV (29% of the mean size) in rev-vdW-DF2, 0.49 (43%) in r²SCAN+rVV10, 0.33 (29%) in optB88-vdW and 0.29 (25%) in RPBE. In rev-vdW-DF2, all of them were too strong. RPBE's error is mostly that of NH₃ and two alkanes, which it binds too weakly or not at all. In rev-vdW-DF2, 7 differences between them of over 0.2 eV (0.61 on average) were 25% off, and 100% had the right sign. So rev-vdW-DF2 missed our pass mark (0.2 eV and 25%, with differences under 50% off and 85% right in sign). Trends between faces are barely tested. No measured case had a halogen, a precursor or a large ligand, or was on Mo or a compound."], "members": [{"member": "Co(0001)", "rev-vdW-DF2": -0.71, "r²SCAN+rVV10": -0.84, "optB88-vdW": -0.85, "RPBE": 0.44}, {"member": "CoAl(110)", "rev-vdW-DF2": -0.73, "r²SCAN+rVV10": -0.85, "optB88-vdW": -0.81, "RPBE": 0.46}, {"member": "CoSi₂(110)", "rev-vdW-DF2": -0.69, "r²SCAN+rVV10": -0.78, "optB88-vdW": -0.81, "RPBE": 0.37}, {"member": "CoSi₂(111)", "rev-vdW-DF2": -0.54, "r²SCAN+rVV10": -0.55, "optB88-vdW": -0.67, "RPBE": 0.28}, {"member": "CsCl-type RuSi(110)", "rev-vdW-DF2": -0.76, "r²SCAN+rVV10": -0.88, "optB88-vdW": -0.84, "RPBE": 0.45}, {"member": "Ir(100)", "rev-vdW-DF2": -0.92, "r²SCAN+rVV10": -1.14, "optB88-vdW": -1.03, "RPBE": 0.36}, {"member": "Ir(111)", "rev-vdW-DF2": -0.87, "r²SCAN+rVV10": -1.11, "optB88-vdW": -0.97, "RPBE": 0.5}, {"member": "Ir(211)", "rev-vdW-DF2": -0.99, "r²SCAN+rVV10": -1.25, "optB88-vdW": -1.08, "RPBE": 0.2}, {"member": "IrSi(011)", "rev-vdW-DF2": -0.67, "r²SCAN+rVV10": -0.76, "optB88-vdW": -0.8, "RPBE": 0.38}, {"member": "Mo(110)", "rev-vdW-DF2": -0.77, "r²SCAN+rVV10": -0.9, "optB88-vdW": -0.87, "RPBE": 0.42}, {"member": "Ni(111)", "rev-vdW-DF2": -0.73, "r²SCAN+rVV10": -0.89, "optB88-vdW": -0.88, "RPBE": 0.43}, {"member": "NiAl(100)", "rev-vdW-DF2": -0.55, "r²SCAN+rVV10": -0.53, "optB88-vdW": -0.66, "RPBE": 0.24}, {"member": "NiAl(110)", "rev-vdW-DF2": -0.55, "r²SCAN+rVV10": -0.58, "optB88-vdW": -0.68, "RPBE": 0.33}, {"member": "NiSi₂(111)", "rev-vdW-DF2": -0.54, "r²SCAN+rVV10": -0.54, "optB88-vdW": -0.67, "RPBE": 0.28}, {"member": "Ni₂Al₃(10-11)", "rev-vdW-DF2": -0.58, "r²SCAN+rVV10": -0.57, "optB88-vdW": -0.69, "RPBE": 0.23}, {"member": "Rh(100)", "rev-vdW-DF2": -0.89, "r²SCAN+rVV10": -1.12, "optB88-vdW": -1.01, "RPBE": 0.38}, {"member": "Rh(111)", "rev-vdW-DF2": -0.88, "r²SCAN+rVV10": -1.12, "optB88-vdW": -1.0, "RPBE": 0.46}, {"member": "Rh(211)", "rev-vdW-DF2": -0.97, "r²SCAN+rVV10": -1.22, "optB88-vdW": -1.11, "RPBE": 0.49}, {"member": "Ru(0001)", "rev-vdW-DF2": -0.85, "r²SCAN+rVV10": -1.07, "optB88-vdW": -0.95, "RPBE": 0.5}, {"member": "Ru(10-11)", "rev-vdW-DF2": -0.92, "r²SCAN+rVV10": -1.12, "optB88-vdW": -1.03, "RPBE": 0.31}, {"member": "Ru(10-15)", "rev-vdW-DF2": -1.06, "r²SCAN+rVV10": -1.38, "optB88-vdW": -1.11, "RPBE": 0.29}, {"member": "RuAl(100)", "rev-vdW-DF2": -0.57, "r²SCAN+rVV10": -0.57, "optB88-vdW": -0.67, "RPBE": 0.22}, {"member": "RuAl(110)", "rev-vdW-DF2": -1.0, "r²SCAN+rVV10": -1.12, "optB88-vdW": -1.08, "RPBE": 0.25}, {"member": "δ-Ni₂Si(100)", "rev-vdW-DF2": -0.89, "r²SCAN+rVV10": -1.04, "optB88-vdW": -0.99, "RPBE": 0.18}], "agreement": {"margin": 0.05, "all methods but RPBE": {"on_each_member's_sign": {"agree": 24, "disagree": 0}, "on_each_pair's_order": {"agree": 207, "disagree": 0, "too_close_to_tell": 69}}, "all methods": {"on_each_member's_sign": {"agree": 0, "disagree": 24}, "on_each_pair's_order": {"agree": 61, "disagree": 115, "too_close_to_tell": 100}}, "r²SCAN+rVV10 against rev-vdW-DF2": {"on_each_member's_sign": {"agree": 24, "disagree": 0}, "on_each_pair's_order": {"agree": 216, "disagree": 0, "too_close_to_tell": 60}, "mean_difference": -0.138, "mean_absolute_difference_as_percent_of_the_mean_size": 18.0, "mean_absolute_difference_in_changes_between_members_as_percent_of_their_mean_size": 59.7}, "optB88-vdW against rev-vdW-DF2": {"on_each_member's_sign": {"agree": 24, "disagree": 0}, "on_each_pair's_order": {"agree": 212, "disagree": 0, "too_close_to_tell": 64}, "mean_difference": -0.11, "mean_absolute_difference_as_percent_of_the_mean_size": 14.1, "mean_absolute_difference_in_changes_between_members_as_percent_of_their_mean_size": 13.7}, "RPBE against rev-vdW-DF2": {"on_each_member's_sign": {"agree": 0, "disagree": 24}, "on_each_pair's_order": {"agree": 71, "disagree": 103, "too_close_to_tell": 102}, "mean_difference": 1.13, "mean_absolute_difference_as_percent_of_the_mean_size": 145.4, "mean_absolute_difference_in_changes_between_members_as_percent_of_their_mean_size": 123.0}}}]}